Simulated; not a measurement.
{"formula": "Na2PdP", "space_group": "Cmcm", "property": "relaxed structure and formation energy", "method": {"name": "r²SCAN", "program": "dft", "known_error": "On compounds other than oxides and halides in our tests, it missed measured formation enthalpies by 0.06 eV per atom and volumes by 1.6% on average. Its competing phases and elements may have used any of our builds. Put on one zero, their energies agreed within 0.13 meV per atom in nine of ten, but about one magnetic run in fifty ended in another state."}, "notes": ["A learned potential took the relaxation's first steps, and DFT finished it. No distortion of lower symmetry was looked for, except any that an order of spins or orbitals brings, so the crystal may be unstable against one.", "The hull is built from a list of measured and predicted phases of these elements, in the same method. Most of those were relaxed by a learned potential and then loosely by DFT, which in a few left the potential's cell as it was.", "In our tests the cohesive energies of 22 transition metals missed by 0.4 eV per atom on average, and a compound carries its elements' errors in proportion.", "The states at the Fermi level are averaged over about 0.1 eV.", "The formation energy is relative to bcc Na, fcc Pd (ferromagnetic in r²SCAN, unlike the real metal; the moments lower that metal by about 10 meV per Pd atom) and black P (measured enthalpies usually start from red P or else from white P, which lies higher).", "Our list of phases has no other structure of this formula, so none was compared."], "caution": "Some of these results are doubtful; see the notes after them.", "structure": {"cell": {"a": 8.623, "b": 6.854, "c": 5.48}, "sites": [["Na", "8g", 0.1759, 0.3521, 0.25], ["Pd", "4a", 0, 0, 0], ["P", "4c", 0, 0.727, 0.25]], "relaxed_in": "r²SCAN", "before_relaxation": {"source": "a calculated one from the Open Quantum Materials Database", "space_group": "Cmcm", "cell": {"a": 8.688, "b": 6.801, "c": 5.544}, "sites": [["Na", "8g", 0.1772, 0.3511, 0.25], ["Pd", "4a", 0, 0, 0], ["P", "4c", 0, 0.724, 0.25]]}}, "values": {"formation_energy_eV_per_atom": -0.5, "energy_above_hull_meV_per_atom": 31, "cohesive_energy_eV_per_atom": 2.91, "band_gap_eV": 0.0, "states_at_fermi_level_per_eV_per_atom": 0.51, "unenhanced_sommerfeld_coefficient_mJ_per_K2_per_mol_of_atoms": 1.21, "density_g_per_cm3": 3.76, "volume_Å3_per_atom": 20.24, "magnetic_order": "ferromagnetic", "kind_of_order_is_decided_in_this_method": false, "net_moment_μB_per_formula_unit": 0.38, "dimensions_of_bonding": 3, "is_polar": false, "nearest_neighbours_Å": {"Pd–P": 2.32, "Na–P": 2.92}, "neighbours": {"Na": "4 P (1 at 2.92, 1 at 2.98 and 2 at 3.18 Å), 1 Na at 3.03 Å and 2 Pd at 3.16 Å [NaP₄, with angles of 84, 114, 119 and 138°]", "Pd": "2 P at 2.32 Å (180° apart) and 2 Pd at 2.74 Å", "P": "2 Pd at 2.32 Å (72° apart) and 8 Na (2 at 2.92, 2 at 2.98 and 4 at 3.18 Å)"}, "lowest_mixture_of_other_formulas": [{"formula": "Na2Pd3P", "space_group": "P4_332", "share_of_atoms": 0.409, "formation_energy_eV_per_atom": -0.545, "structure_is_from": "our own calculations"}, {"formula": "Na3P", "space_group": "P6_3/mmc", "share_of_atoms": 0.364, "formation_energy_eV_per_atom": -0.469, "structure_is_from": "the Materials Project"}, {"formula": "Na2PdP2", "space_group": "Cmc2_1", "share_of_atoms": 0.227, "formation_energy_eV_per_atom": -0.602, "structure_is_from": "our own calculations"}], "energy_above_that_mixture_meV_per_atom": 31}, "notes_on_the_results": {"notes": ["Through its 4 P, Na shares a face with 1 Na, edges with 6 Na, and corners with 13 Na (Na–P–Na 76 to 160°). That count leaves out Pd.", "The relaxed crystal is itself among the listed phases, one from OQMD.", "The magnetic order is undecided, since the lowest states are too close to rank with confidence. DFT often gives a metal weak moments that the real one lacks, so this one's may not be real."]}, "run_times": {"relaxation_and_ground_state": ["The learned potential PET-MAD, first guess at the structure, which DFT may not use (8 atoms): 13 s on 4 vCPUs (AMD EPYC).", "r²SCAN single point, 7 runs (8 atoms): from 8 s (200 k-points, light settings) to 25 s (200 k-points, spin-polarised, light settings) on 4 vCPUs (Intel Xeon), summing to 92 s.", "r²SCAN single point, 5 runs (spin-polarised): from 6 s (8 atoms, 576 k-points) to 17 s (16 atoms, 96 k-points, light settings) on 16 vCPUs, summing to 49 s.", "r²SCAN relaxation, 2 runs (8 atoms): 6 s (576 k-points, 5 steps) and 17 s (240 k-points, spin-polarised, 6 steps) on 16 vCPUs.", "r²SCAN single point with band energies (8 atoms, 576 k-points, bands at 214 k-points, spin-polarised): 8 s on 16 vCPUs (AMD EPYC).", "Together these used 28 vCPU-minutes."]}}